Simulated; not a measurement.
{"formula": "LaPS", "space_group": "Pnma", "property": "point defect", "of": {"defect": "S vacancy", "site": ["S", "4c", 0.0144, 0.25, 0.311]}, "method": {"name": "DD-RSH-CAM supercell at one k-point, with the atoms held where r²SCAN left them after a search in PBEsol, and corrected for its size", "program": "VASP 6.6.1, with our DFT code for the band gap and the permittivities, and pydefect 0.10.1 for the correction", "known_error": "Seven anion vacancies' levels were 0.2 eV from measured ones on average."}, "notes": ["Charges from +2 to −2 were calculated, in a supercell of 96 atoms whose images lie 11.5 Å apart. There, at one mean-value k-point, away from Γ, VASP relaxed nine defect structures with PBEsol, and then, with r²SCAN, the best at each charge that the defect held. A relaxation stops, often at its first step in the second functional, once it is predicted to gain under 4 meV more in the first or 8 meV in the second, and that gain is counted. One that runs out of steps may have up to 50 meV left. The size correction (after Kumagai and Oba) uses a static permittivity of 16.2 to 17.2 by axis. Of two sites it is on the one that is lowest at a charge of 0, by 0.41 eV in PBEsol. Its other charges were started only there, and on another site its levels may differ.", "A shallow level's depth isn't the hybrid's own, since the model takes its mass and permittivity from the study in r²SCAN."], "caution": "Some of these results are doubtful; see the notes after them.", "values": {"host_band_gap_eV": 0.75, "stable_charges": [2, 1, 0], "transition_levels": [{"charges": "+2/+1", "above_valence_band_eV": 0.68, "below_conduction_band_eV": 0.07, "kind": "shallow donor"}, {"charges": "+1/0", "above_valence_band_eV": 0.74, "below_conduction_band_eV": 0.02, "kind": "shallow donor"}]}, "structure": {"cell": {"a": 5.737, "b": 5.636, "c": 17.342}, "sites": [["La", "4c", 0.0163, 0.25, 0.1374], ["La", "4c", 0.483, 0.25, 0.8504], ["P", "8d", 0.1879, 0.0497, 0.503], ["S", "4c", 0.0144, 0.25, 0.311], ["S", "4c", 0.4876, 0.25, 0.6801]], "relaxed_in": "r²SCAN", "starting_structure": "a calculated one from the Materials Project"}, "ground_state": {"method": "r²SCAN", "program": "our DFT code", "energy_above_hull_meV_per_atom": 0, "magnetic_order": "none"}, "notes_on_the_results": {"notes": ["VASP then ran DD-RSH-CAM on two of the defect's structures and on the perfect cell, with the atoms held. Those are the states that were stable in r²SCAN or might become so, and the hybrid hasn't tested any other charge. The valence-band top is the perfect cell's highest level, moved by r²SCAN's step from its k-point to the true top, and the gap of 0.8 eV is DD-RSH-CAM's by our DFT code. DD-RSH-CAM's share of exact exchange falls from 100% at short range to 11% at long range, which is the inverse of the crystal's electronic permittivity, and is half way between at 0.4 Å.", "As the Fermi level rises through the gap, the defect's charge goes from +2 to +1, then 0. (+2/+1) is shallow: no deeper state of its electron was found, and a hydrogen-like model with a calculated band mass of 0.36 free-electron masses binds it by roughly 0.07 eV. (+1/0) is shallow: no deeper state of its electron was found, and a hydrogen-like model with a calculated band mass of 0.36 free-electron masses binds it by roughly 0.017 eV. No negative state was found to be stable in the gap.", "Counting from the valence-band top, the study from r²SCAN's energies, in HSE06's gap of 0.7 eV, has (+2/+1) shallow, about 0.07 eV from the conduction-band bottom by a hydrogen-like model; (+1/0) shallow, about 0.017 eV from the conduction-band bottom by a hydrogen-like model.", "At a charge of +2, its 5 nearest La (at first 2.90 to 3.02 Å away) move by 0.1 to 0.3 Å outwards.", "In DD-RSH-CAM some of the charge is in a band at a charge of +1, so that state is left out.", "Much of the conduction-band bottom lies on La, whose 4f levels r²SCAN misplaces, so the defect's levels are less sure than usual. No search was made for a distortion that traps its electron on the host's atoms, and one so light is taken to stay free.", "These further numbers aren't settled. A state at a charge of +1 isn't counted, since some of the charge is in a band. If it is counted, then by DD-RSH-CAM's own states, at +2 and +1, (+2/+1) lies 0.10 eV inside the conduction band. The energy of so spread an electron depends on the cell. At its one k-point, the perfect crystal's lowest empty level lies 0.46 eV above the conduction-band bottom, and the electron gains up to 0.15 eV by exchange with itself.", "The remaining notes are on the crystal's structure and ground state.", "Learned potentials relaxed some other structures of this formula and put them higher, and DFT didn't calculate them, so one may still be lower.", "In r²SCAN, a gap as narrow as this crystal's is often half the real one, or less."]}, "run_times": {"this_property": ["Our DFT code, r²SCAN DFPT permittivity and Born charges with their ground state (24 atoms, 50 k-points, further k-points of its own for the field's response): 2.2 min on 16 vCPUs (AMD EPYC).", "Our DFT code, RPA@r²SCAN dielectric matrix at one q-point with its ground state (24 atoms, 2 k-points, 2,339 empty bands, 100 eV screening cutoff): 4.1 min on 16 vCPUs (AMD EPYC).", "Our DFT code, DD-RSH-CAM single point (24 atoms, 18 k-points): 1.9 min on 32 vCPUs (AMD EPYC).", "Our DFT code, DD-RSH-CAM's screened stand-in single point with band energies (24 atoms, 18 k-points, bands at 5 k-points): 3.5 min on 32 vCPUs (AMD EPYC).", "Our DFT code, r²SCAN single point (24 atoms, 18 k-points): 19 s on 4 vCPUs (AMD EPYC).", "Our DFT code, HSE06 single point with band energies (24 atoms, 18 k-points, bands at 5 k-points): 3.4 min on 32 vCPUs (AMD EPYC).", "Our DFT code, r²SCAN single point with band energies (24 atoms, 36 k-points, bands at 4 k-points): 34 s on 4 vCPUs (AMD EPYC).", "Our DFT code, r²SCAN DFPT Γ-point phonons, permittivity and Born charges with their ground state (24 atoms, 50 k-points, further k-points of its own for the field's response): 3.5 min on 16 vCPUs (AMD EPYC).", "pydefect, finite-size charge corrections, 9 runs: 2 to 3 s each on 4 vCPUs, summing to 21 s.", "Its runs, timed or not, include those on the perfect crystal, and the semilocal search for the defect's structures."]}}